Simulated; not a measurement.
{"formula": "Au3ScO6", "space_group": "P-1", "property": "point defect", "of": {"defect": "Cr on Sc's site"}, "method": {"name": "r²SCAN supercell at one k-point, searched from several starting structures in PBEsol, relaxed in VASP, given its energies by single points in our DFT code, corrected for its size, and set against HSE06's band edges", "program": "VASP 6.6.1 for the supercells' structures, with our DFT code for their energies, our DFT code for the band edges and the permittivity, and pydefect 0.10.1 for the correction", "known_error": "Twenty-nine levels of Ti to Cu, nearly all in tetrahedral semiconductors, were 0.2 eV from measured ones on average, but both in gaps of over 3.5 eV were 0.8 too high; formation energies were 0.5 eV off for Schottky and Frenkel pairs, nearly all in halides, and a like calculation of neutral oxygen vacancies was 0.8 eV off. All those tests but the oxygen vacancies' had VASP's energies for the supercells, and not our DFT code's. The cells weren't relaxed again in our DFT code, which would usually change the energies only slightly. A capture's relaxation and emission peak are more sensitive to that."}, "notes": ["Charges from +3 to −1 were calculated, in a supercell of 60 atoms whose images lie 9.6 Å apart. There, at one mean-value k-point, away from Γ, VASP relaxed 27 defect structures with PBEsol, and then, with r²SCAN, the best at each charge that the defect held. A relaxation stops, often at its first step in the second functional, once it is predicted to gain under 4 meV more in the first or 8 meV in the second, and that gain is counted. One that runs out of steps may have up to 50 meV left. The size correction (after Kumagai and Oba) uses a static permittivity of 9.4 to 12.9 by axis.", "Where Cr has a partly filled d or f shell, its levels are less sure, since r²SCAN misplaces such a shell.", "The remaining notes are on the crystal's structure and ground state.", "In our tests on compounds of Rh, Ir, Pd, Pt or Au with oxygen or a halogen, the gap in r²SCAN was typically 30 to 50% narrower than HSE06's, which may itself be too wide."], "caution": "Some of these results are doubtful; see the notes after them.", "structure": {"cell": {"a": 4.367, "b": 5.727, "c": 5.832, "alpha": 67.9, "beta": 87.1, "gamma": 90.82}, "sites": [["Au", "1a", 0, 0, 0], ["Au", "1e", 0.5, 0.5, 0], ["Au", "1f", 0.5, 0, 0.5], ["Sc", "1g", 0, 0.5, 0.5], ["O", "2i", 0.1793, 0.1435, 0.6517], ["O", "2i", 0.2393, 0.6884, 0.154], ["O", "2i", 0.3172, 0.6549, 0.6745]], "relaxed_in": "r²SCAN", "starting_structure": "a guess, made by putting other elements into another crystal's structure, and relaxing or resizing it with learned potentials"}, "values": {"host_band_gap_eV": 2.54, "stable_charges": [1, 0], "transition_levels": [{"charges": "+1/0", "above_valence_band_eV": 0.89, "below_conduction_band_eV": 1.65}], "formation_energy_with_fermi_level_at_valence_band_top_eV": {"+2": 0.49, "+1": 0.04, "0": 0.93}, "formation_energy_with_fermi_level_in_mid_gap_eV": 0.93, "growth_for_these_energies": {"chemical_potentials_from_elements_at_0_K_eV": {"Cr": -6.24, "Sc": -9.22}, "in_equilibrium_with": ["elemental Au", "solid Sc₂O₃ from the Materials Project", "solid Sc₂Cr₃O₁₂ from our own calculations"]}, "unpaired_electrons": {"+1": 2, "0": 3}, "capture_of_a_carrier": {"charge_before": 1, "captures": "electron", "zero_phonon_line_eV": 1.65, "relaxation_energy_eV": 0.28, "mean_phonon_energy_meV": 66, "huang_rhys_factor": null, "classical_barrier_to_nonradiative_capture_eV": null, "emission_peak_if_radiative_eV": 1.37, "emission_width_at_300_K_eV": 0.35}}, "ground_state": {"method": "r²SCAN", "program": "our DFT code", "energy_above_hull_meV_per_atom": 0, "magnetic_order": "none"}, "notes_on_the_results": {"notes": ["Aligned by the mean electrostatic potential, HSE06's valence-band top lies 0.84 eV below r²SCAN's, and its conduction-band bottom 0.47 eV above r²SCAN's, whose gap is 1.23 eV with the supercell's settings. These values leave out spin–orbit coupling, which narrows the ground state's gap by 0.02 eV. Unless it is said below, a deep level stays put while those edges move, so its depth changes by that edge's shift.", "The formation energies and levels are from single points in our DFT code with r²SCAN, at the same k-point, on the structures that VASP relaxed: the perfect cell's and the defect's at charges of +3, +2, +1 and 0. The elements' energies are our DFT code's too, as the chemical potentials are. The structures, the spins, the orbitals that decide which states count and the relaxation that follows a capture are VASP's. So are r²SCAN's own gap and band edges above, and the energy by which the perfect crystal traps a carrier, which therefore compares only roughly with the energies here. Any other structure's energy is VASP's, plus the two codes' difference at the nearest of those charges.", "At a charge of +1, with two unpaired electrons and 86% of the atoms' spin on one Cr, it has 6 O at 1.93 to 1.99 Å, where Sc had 6 O at 2.08 to 2.13 Å. At a charge of 0, with three unpaired electrons and 94% of the atoms' spin on one Cr, it has 6 O at 2.00 Å, where Sc had 6 O at 2.08 to 2.13 Å.", "By these energies the crystal can't form from O₂ at 1000 K and 1 bar (−1.10 eV for O), so the growth that needs the least of that gas is taken, whether or not it is the best.", "At a charge of +1 the defect can capture an electron from the conduction-band bottom, which frees 1.65 eV. The atoms then move, by 1.4 amu^½ Å in mass-weighted distance, and give 0.28 eV to phonons, so the emission peaks at 1.37 eV. Of that relaxation, 0.12 eV is the correction for the cell's size, mostly for the ions' polarisation beyond it. The motion and its forces are only those within the cell. By the forces that set off that motion, the phonons' mean energy is 66 meV. That makes the band 0.32 eV wide at half its height in the cold, and 0.35 eV at 300 K. The classical barrier to capture and the Huang–Rhys factor are too sensitive to the small forces that were left on the initial structure to be given. Any error in HSE06's gap passes into these energies. Stiff modes rule the phonons' mean energy, so a Huang–Rhys factor made from it would be a lower bound. This isn't the light of a transition within Cr's own d or f shells, which wasn't calculated. The electron is taken from its band's edge, though by this method it first traps itself in this crystal, by perhaps 0.19 eV, which would lower the zero-phonon line by as much. In our tests in GaN, this method's emission peaks were 0.15 to 0.9 eV too low.", "These further numbers aren't settled. A state at a charge of −1 isn't counted, since some of the charge is in a band. If it is counted, then by r²SCAN's own states, at +3, +2, +1, 0 and −1, (0/−1) lies 0.05 eV below the conduction-band bottom. A carrier in a wide orbital is counted from its band edge there, and moves with it from r²SCAN to HSE06. The energy of so spread an electron depends on the cell. At its one k-point, the perfect crystal's lowest empty level lies 0.02 eV above the conduction-band bottom.", "With the Fermi level at the valence-band top, the formation energy is 2.12 eV at a charge of +3. By these runs that charge is never stable, and in a larger cell the defect may not keep it.", "At a charge of +2, where it isn't stable, the last carriers may be the band's own, which only so small a cell holds near the defect. Only the nearest neighbours are listed, so longer bonds may be left out. HSE06 often makes so wide a gap too narrow, by a few tenths of an eV or, in the widest, by over 2 eV, so levels may lie further from one edge or both than is given, and one just inside the true gap may be missed. The edges' error also passes into the formation energies of charged states, and of those with a shallow or localised carrier."]}, "run_times": {"this_property": ["Our DFT code, r²SCAN single point (10 atoms, 72 k-points): 9 s on 4 vCPUs (AMD EPYC).", "Our DFT code, HSE06 single point with band energies (10 atoms, 120 k-points, bands at 4 k-points): 76 s on 16 vCPUs (AMD EPYC).", "Our DFT code, r²SCAN single point with band energies (10 atoms, 140 k-points, bands at 4 k-points): 14 s on 4 vCPUs (AMD EPYC).", "Our DFT code, r²SCAN DFPT Γ-point phonons, permittivity and Born charges with their ground state (10 atoms, 180 k-points, further k-points of its own for the field's response): 63 s on 16 vCPUs (AMD EPYC).", "pydefect, finite-size charge corrections, 29 runs: 1 to 2 s each on 4 vCPUs (AMD EPYC), summing to 57 s.", "Our DFT code, r²SCAN single point, 5 runs (60 atoms, 1 k-point): from 29 s to 2.2 min (spin-polarised, charged cell) on 4 vCPUs (Intel Xeon), summing to 6.7 min.", "Its runs, timed or not, include those on the perfect crystal, and any on an element, but not those behind its hull of competing phases."]}}